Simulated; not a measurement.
{"formula": "Pr2Re3Si5", "space_group": "P4/mnc", "property": "electric field gradients and quadrupole couplings", "method": {"name": "r²SCAN", "program": "our DFT code", "known_error": "In our tests on 74 crystals, 83 quadrupole couplings of various elements lay typically 10% from the measured ones, and within 25% four times in five, though small ones can be far off."}, "notes": ["The gradients are for atoms at rest. Vzz is the tensor's principal value of largest size. A coupling is the size of eQVzz/h, for the isotope's tabulated quadrupole moment Q (Stone, IAEA, INDC(NDS)-0833, 2021). A site's number counts its element's sites in the structure's order. The gradients are calculated with harder PAW data than usual, which can change the gradients at elements other than Re by about a tenth.", "Spin–orbit coupling is left out, which can move the gradients at and beside Re. In our tests it moved some heavy elements' by next to nothing, and Bi's in Bi₂Se₃ by over half.", "In our tests on five metals of lanthanides with 4f in the core, each relaxed in both codes, our DFT code's and VASP's gradients at atoms other than the lanthanide and Pt differed by up to a quarter, and small ones and their asymmetries by more.", "Any hyperfine field from the 4f moments of Pr is left out.", "The remaining notes are on the crystal's structure and ground state.", "Pr is calculated as trivalent, with its 4f electrons held in the core, so their moment and levels are left out. Its PAW file is pslibrary's, regenerated with an added f projector that was set by agreement with VASP.", "The ground state's values with spin–orbit coupling are our DFT code's without it, plus the changes that VASP finds in r²SCAN, since our DFT code can't add it with our PAW files that hold 4f electrons in the core."], "caution": "Some of these results are doubtful; see the notes after them.", "values": {"sites": {"Pr": {"Vzz_1e21_V_per_m2": null}, "Re1": {"Vzz_1e21_V_per_m2": 2.92, "asymmetry": 0.54, "Vzz_axis": "at right angles to c", "isotope": "187Re", "quadrupole_coupling_size_MHz": 137, "highest_NQR_line_MHz": 39.0}, "Re2": {"Vzz_1e21_V_per_m2": -14.0, "asymmetry": 0.77, "Vzz_axis": "at right angles to c (towards a neighbouring Si)", "isotope": "187Re", "quadrupole_coupling_size_MHz": 656, "highest_NQR_line_MHz": 180}, "Si1": {"Vzz_1e21_V_per_m2": 4.27, "asymmetry": 0.0}, "Si2": {"Vzz_1e21_V_per_m2": 5.6, "asymmetry": 0.29}, "Si3": {"Vzz_1e21_V_per_m2": -4.35, "asymmetry": 0.2}}}, "structure": {"cell": {"a": 11.006, "c": 5.772}, "sites": [["Pr", "8h", 0.0773, 0.2361, 0], ["Re", "4d", 0, 0.5, 0.25], ["Re", "8h", 0.3508, 0.6262, 0], ["Si", "4e", 0, 0, 0.2742], ["Si", "8g", 0.171, 0.671, 0.25], ["Si", "8h", 0.1826, 0.4784, 0]], "relaxed_in": "r²SCAN", "starting_structure": "a calculated one from the Materials Project"}, "ground_state": {"method": "r²SCAN", "program": "our DFT code", "energy_above_hull_meV_per_atom": 3, "magnetic_order_without_4f_moments": "none"}, "notes_on_the_results": {"notes": ["In 10²¹ V/m², Vzz comes out as +8.26 (asymmetry 0.04) at Pr. That isn't given as a value, since the 4f electrons are frozen as a round shell, which leaves out their own gradient.", "At Re1, a coarser mesh of k-points changes the gradient by 15%.", "By Löwdin's projections, Re1's d orbitals hold 6.21 electrons, and dxy + dx²−y² − (dxz + dyz)/2 − dz² is −0.14, with z along the axis of Vzz; Re2's d orbitals hold 6.29 electrons, and dxy + dx²−y² − (dxz + dyz)/2 − dz² is −0.09, with z along the axis of Vzz. These counts move charge from anions to cations, so they compare only between sites with like neighbours, and to about 0.03 electron. A positive imbalance makes Vzz more positive, but uneven p orbitals, which aren't counted, often outweigh it.", "At Si1, Si2 and Si3, a coarser mesh of k-points may change the gradient by up to a quarter, or by 0.04 × 10²¹ V/m² where it is small."]}, "run_times": {"this_property": ["Our DFT code, r²SCAN single point with electric field gradients, 2 runs (40 atoms, 800 eV cutoff): 54 s (72 k-points) and 2.5 min (160 k-points) on 16 vCPUs (AMD EPYC).", "Our DFT code, r²SCAN single point (40 atoms, 160 k-points): 44 s on 16 vCPUs (AMD EPYC).", "Together these used 66 vCPU-minutes."]}}